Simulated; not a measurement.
{"formula": "Sr4Ag3Ge", "space_group": "Pmm2", "property": "magnetic moments under pressure", "method": {"name": "r²SCAN, from cells of slightly less and more volume with the shape and atoms relaxed, at 0 K", "program": "dft", "known_error": "In our tests of r²SCAN on three strongly magnetic metals, the net moment's fall with pressure was within 12% of the measured one in two of them, but three times too small in YFe₂, and in 29 crystals whose d ln m/d ln V was 1 or more, another meta-GGA found no magnetic order in half, and typically differed by a factor of two in the rest."}, "caution": "The crystal's structure or ground state is in some doubt; see the notes after the results.", "values": {"log_moment_slope_with_log_volume": null, "hydrostatic_bulk_modulus_GPa": 31.8}, "structure": {"cell": {"a": 4.61, "b": 4.684, "c": 11.564}, "sites": [["Sr", "1a", 0, 0, 0], ["Sr", "1b", 0, 0.5, 0.2676], ["Sr", "1c", 0.5, 0, 0.4928], ["Sr", "1d", 0.5, 0.5, 0.7858], ["Ag", "1a", 0, 0, 0.7047], ["Ag", "1b", 0, 0.5, 0.569], ["Ag", "1c", 0.5, 0, 0.1939], ["Ge", "1d", 0.5, 0.5, 0.0705]], "relaxed_in": "r²SCAN", "starting_structure": "a calculated one from the Alexandria database"}, "ground_state": {"method": "r²SCAN", "program": "dft", "energy_above_hull_meV_per_atom": 59, "magnetic_order": "ferromagnetic", "kind_of_order_is_decided_in_this_method": false}, "notes_on_the_results": {"notes": ["With 2% less and more volume (steps of 0.02 in ln V), and the shape and atoms relaxed, in the same magnetic order, the pressure changes by +0.67 and −0.61 GPa, which is a bulk modulus of 31.8 GPa. Each 1% of volume changes a by 0.38%, b by 0.26% and c by 0.35%.", "The moments are too weak for a slope, at 0.046 μB per atom. From the squeezed cell to the stretched one, the integral of the spin density's size is 0.043, 0.046 and 0.049 μB per atom.", "The remaining notes are on the crystal's structure and ground state.", "The magnetic order is undecided, since no order with opposed spins was tried. DFT often gives a metal weak moments that the real one lacks, so this one's may not be real."]}, "run_times": {"this_property": ["r²SCAN relaxation in a fixed cell, 8 runs (8 atoms, 384 k-points, spin-polarised): from 70 s (2 steps) to 2.5 min (3 steps) on 16 vCPUs (Intel Xeon), summing to 14 min."]}}